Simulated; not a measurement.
{"formula": "BiGa2AlS6", "space_group": "C2/c", "property": "band gap", "method": {"name": "HSE06, without phonons or spin–orbit coupling, but for the values that name the coupling", "program": "dft", "known_error": "In our tests on 56 compounds of Tl, Pb or Bi, HSE06 without spin–orbit coupling missed the measured gap by 0.5 eV on average, and was usually too wide."}, "notes": ["HSE06's band edges were sought on its k-mesh, at points where the ground state's bands lie at or near their edges, and where its own levels pointed to a narrower gap. So a place that symmetry doesn't fix is usually taken from those bands, and is only rough.", "The change that spin–orbit coupling makes to the gap is from HSE06 made self-consistent with it.", "In our tests on 16 gaps under 4 eV, HSE06 with the coupling was 0.2 eV narrower than measured on average, and it can be 1 eV narrower in an ionic crystal.", "Coordinates of k are in the reciprocal axes of the conventional cell."], "values": {"band_gap_eV": 2.36, "gap_type": "indirect, but nearly direct", "valence_top_at": "near k = (1, 0, −0.33)", "conduction_bottom_at": "near k = (0.24, 0, 0)", "least_direct_gap_eV": 2.38, "least_direct_gap_at": "Γ", "band_gap_with_spin_orbit_eV": 1.88, "gap_type_with_spin_orbit": "indirect", "least_direct_gap_with_spin_orbit_eV": 1.96}, "structure": {"cell": {"a": 12.524, "b": 11.605, "c": 6.916, "beta": 111.25}, "sites": [["Bi", "4e", 0, 0.1234, 0.25], ["Ga", "8f", 0.174, 0.4332, 0.2008], ["Al", "4e", 0, 0.7997, 0.25], ["S", "8f", 0.118, 0.0722, 0.668], ["S", "8f", 0.1269, 0.2529, 0.059], ["S", "8f", 0.1342, 0.4145, 0.492]], "relaxed_in": "r²SCAN", "starting_structure": "a calculated one from the Alexandria database"}, "ground_state": {"method": "r²SCAN", "program": "dft", "energy_above_hull_meV_per_atom": 107, "band_gap_eV": 1.86, "band_gap_with_spin_orbit_eV": 1.43, "magnetic_order": "none"}, "run_times": {"this_property": ["HSE06 single point with band energies, 2 runs (20 atoms): 24 s (12 k-points, bands at 2 k-points) and 54 s (24 k-points, bands at 5 k-points) on 16 vCPUs (Intel Xeon).", "HSE06+SOC single point with band energies (20 atoms, 12 k-points, bands at 2 k-points): 3.1 min on 32 vCPUs (Intel Xeon).", "Together these used 2.0 vCPU-hours."]}}